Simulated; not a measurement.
{"formula": "Ba3AlS4Cl", "space_group": "Pnma", "property": "electronic permittivity and Born charges", "method": {"name": "HSE06 perturbation theory, with the ions held, on the structure from r²SCAN+rVV10", "program": "dft", "known_error": "In our tests of HSE06 on 19 crystals without moments, the electronic permittivity was typically 2% from the measured one, and at worst 35% too low."}, "notes": ["The indices and the reflectance, at normal incidence, hold well below the gap and above the vibrations, and the polarisability is by Clausius and Mossotti's relation. A single permittivity is a mean over directions, and the single index and the reflectance follow from the mean electronic permittivity. The principal indices are listed lowest first, and the birefringence is their spread.", "Tensors have x along a and y in the plane of a and b, and a Born tensor is that of the atom at its site's listed position, with a row for each direction of the field. An element's sites are numbered in the structure's order.", "The structure's stability wasn't tested in HSE06.", "The remaining notes are on the crystal's structure and ground state.", "The gap in r²SCAN+rVV10 is typically 20 to 30% too narrow, by our tests."], "caution": "Some of these results are doubtful; see the notes after them.", "values": {"electronic_permittivity": 4.25, "refractive_index": 2.06, "principal_refractive_indices": [2.044, 2.057, 2.08], "birefringence": 0.036, "reflectance_below_the_gap": 0.12, "electronic_polarisability_Å3_per_formula_unit": 30.5, "electronic_permittivity_tensor": [[4.23, 0, 0], [0, 4.33, 0], [0, 0, 4.18]], "born_charges_e": [{"site": "Ba1", "mean": 2.75, "tensor": [[2.42, 0, -0.12], [0, 2.86, 0], [0.01, 0, 2.98]]}, {"site": "Ba2", "mean": 2.65, "tensor": [[2.75, 0.06, 0.25], [0.05, 2.74, 0.3], [0.23, 0.32, 2.45]]}, {"site": "Al", "mean": 2.34, "tensor": [[2.38, 0, 0.06], [0, 2.56, 0], [0.11, 0, 2.07]]}, {"site": "S1", "mean": -2.23, "tensor": [[-2.68, 0, 0.13], [0, -1.98, 0], [0.19, 0, -2.04]]}, {"site": "S2", "mean": -2.21, "tensor": [[-2.11, 0, -0.27], [0, -2.16, 0], [-0.28, 0, -2.35]]}, {"site": "S3", "mean": -2.23, "tensor": [[-2.0, -0.12, -0.04], [-0.16, -2.64, -0.34], [-0.04, -0.35, -2.05]]}, {"site": "Cl", "mean": -1.49, "tensor": [[-1.52, 0, 0.15], [0, -1.48, 0], [0.08, 0, -1.46]]}]}, "structure": {"cell": {"a": 12.223, "b": 9.564, "c": 8.426}, "sites": [["Ba", "4c", 0.0207, 0.25, 0.0888], ["Ba", "8d", 0.1677, 0.0209, 0.5865], ["Al", "4c", 0.3945, 0.25, 0.8112], ["S", "4c", 0.2151, 0.25, 0.8644], ["S", "4c", 0.4925, 0.25, 0.0349], ["S", "8d", 0.0723, 0.5503, 0.1884], ["Cl", "4c", 0.2687, 0.25, 0.3318]], "relaxed_in": "r²SCAN+rVV10", "starting_structure": "a measured one from the Crystallography Open Database"}, "ground_state": {"method": "r²SCAN+rVV10", "program": "dft", "energy_above_hull_meV_per_atom": 0, "magnetic_order": "none"}, "notes_on_the_results": {"notes": ["Those differ slightly, which adds to the error of any difference between the runs, and can by itself fail a check.", "The field's k-mesh was a little too coarse. So HSE06's response is corrected by two thirds of the change that r²SCAN shows from that mesh to a converged one, since HSE06's electronic permittivity changed by about that share in our tests. Uncorrected, the mean electronic permittivity is 4.18."]}, "run_times": {"this_property": ["HSE06 single point (36 atoms, 4 k-points): 39 s on 16 vCPUs (AMD EPYC).", "HSE06 DFPT permittivity and Born charges with their ground state (36 atoms, 4 k-points): 19 min on 32 vCPUs (AMD EPYC).", "r²SCAN DFPT permittivity and Born charges with their ground state (36 atoms, 4 k-points): 2.4 min on 16 vCPUs (AMD EPYC).", "r²SCAN DFPT permittivity and Born charges with their ground state (36 atoms, 12 k-points, further k-points of its own for the field's response): 35 s on 16 vCPUs (AMD EPYC).", "Together these used 11 vCPU-hours."]}}